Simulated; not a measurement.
{"formula": "MnRhAs2", "space_group": "P-3m1", "property": "electric field gradients and quadrupole couplings", "method": {"name": "r²SCAN", "program": "dft", "known_error": "In our tests on 74 crystals, none a known magnet or with a U, 83 quadrupole couplings lay typically 10% from the measured ones, but small ones can be far off, and in four salts with nearly degenerate d orbitals Fe's Mössbauer splittings were mostly 1.6 to 3 times too large."}, "notes": ["The gradients are for atoms at rest. Vzz is the tensor's principal value of largest size. A coupling is the size of eQVzz/h, for the isotope's tabulated quadrupole moment Q (Stone, IAEA, INDC(NDS)-0833, 2021).", "The gradients are those of the magnetic state, whose order, uneven filling of the orbitals or slight distortion can give a site a gradient or an asymmetry that the structure's symmetry forbids. Where it makes a site's atoms differ, the largest is given. An NQR line leaves out the hyperfine field of that order, which would split it.", "The remaining notes are on the crystal's structure and ground state.", "r²SCAN can give a metal moments that are too large, or that the real one lacks, and can choose the wrong order."], "caution": "Some of these results are doubtful; see the notes after them.", "values": {"sites": {"Mn": {"Vzz_1e21_V_per_m2": -3.95, "asymmetry": 0.01, "isotope": "55Mn", "quadrupole_coupling_size_MHz": 31.6, "highest_NQR_line_MHz": 9.47}, "Rh": {"Vzz_1e21_V_per_m2": 2.16, "asymmetry": 0.01}, "As": {"Vzz_1e21_V_per_m2": 3.27, "asymmetry": 0.02, "Vzz_axis": "along c", "isotope": "75As", "quadrupole_coupling_size_MHz": 24.6, "highest_NQR_line_MHz": 12.3}}}, "structure": {"cell": {"a": 3.823, "c": 5.393}, "sites": [["Mn", "1a", 0, 0, 0], ["Rh", "1b", 0, 0, 0.5], ["As", "2d", "1/3", "2/3", 0.2717]], "relaxed_in": "r²SCAN", "starting_structure": "a calculated one from the Open Quantum Materials Database"}, "ground_state": {"method": "r²SCAN", "program": "dft", "energy_above_hull_meV_per_atom": 57, "magnetic_order": "ferromagnetic", "kind_of_order_is_decided_in_this_method": false}, "notes_on_the_results": {"notes": ["By Löwdin's projections, As's p orbital along the axis of Vzz holds 1.23 electrons, and the two across it 1.24 each on average. These counts move charge from anions to cations, so they compare only between sites with like neighbours, and to about 0.03 electron. In our tests an imbalance of under 0.2 electron followed the gradient poorly.", "At Mn and Rh, a coarser mesh of k-points may change the gradient by up to a quarter, or by 0.04 × 10²¹ V/m² where it is small.", "The remaining notes are on the crystal's structure and ground state.", "The crystal's relaxation moved far from the starting structure.", "The crystal's relaxation began in space group P2_1/m with 8 atoms in the primitive cell, and ended within 0.03 Å of the higher symmetry of space group P-3m1.", "The magnetic order is undecided, since the lowest states are too close to rank with confidence."]}, "run_times": {"this_property": ["r²SCAN single point with electric field gradients, 2 runs (8 atoms, spin-polarised): 93 s (1,344 k-points) and 2.6 min (2,880 k-points) on 16 vCPUs.", "r²SCAN single point (8 atoms, 768 k-points, spin-polarised): 50 s on 16 vCPUs (AMD EPYC).", "Together these used 80 vCPU-minutes."]}}